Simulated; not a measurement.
{"reaction": "[PtCl₃(OH)₃]²⁻ + 2 H⁺ + 2 e⁻ ⇌ [PtCl₃(OH)]²⁻ + 2 H₂O", "what": "Reduction of Pt(IV) with 3 × chloride, at a net charge of −2, to Pt(II), with a proton for each electron", "ligand": {"name": "chloride", "as_a_neutral_molecule": "HCl", "SMILES_without_its_movable_protons,_and_with_its_donors_numbered": "[Cl-:1]"}, "about": "An equilibrium in water at 25 °C and infinite dilution, of the sort that decides what wet etches, cleans and polishes dissolve and keep in solution. A complex here has one central atom, and is given in its lowest form found, with whatever number of bound waters that has. Ions and ligands are crossed to fill series, so many of these species would really precipitate, polymerise or react further, or form too slowly to be seen, and none of that is considered.", "series": ["Reduction of M(IV) with 3 × chloride, at a net charge of −2, to M(II), with a proton for each electron", "Reduction of Pt(IV) with 3 × L, at a net charge of −2, to Pt(II), with a proton for each electron", "Reduction of Pt(IV) with n × chloride, at a net charge of −2, to Pt(II), with a proton for each electron", "Reduction of Pt(IV) with 3 × chloride, at a net charge of q, to Pt(II), with a proton for each electron"], "method": {"solvent": "There are two models of the water, both inside a continuum. The fuller one gives each solute 12 explicit outer waters, beyond any that are bound to its centre. The other has no outer waters. The continuum has no hydrogen bonds, and hydrates small or highly charged ions too weakly, so without outer waters a reaction that neutralises charge is often too favourable by many powers of ten.", "structures": "The learned potential OrbMol-v2, with a cheap continuum and corrections from DFT, searched the number of bound waters, the donors, the protons' places, the shape and the conformation. The lowest forms were then relaxed in B3LYP-D4 by PySCF, in C-PCM water with SMD's radii, with def2-SVP on H to F, def2-TZVP on heavier atoms (less the main groups' f functions), and diffuse functions on N, chalcogens and halogens. They were ranked by their free energy in ωB97M-V, the main method, less 8 kJ/mol for each bound water, which is our estimate of its gain from outer waters. The lowest was given outer waters, as were any close second and any likely form with one or two more bound waters, which may last only among outer ones. The lowest of those was then taken, by that method and the potential's vibrations, or by DFT's own where those were in doubt. It's used in every method. The model with no outer waters uses the form from which that cluster was begun, which needn't be its own lowest. Except under its clusters, a species is described below as it is with no outer waters.", "outer_waters": "The learned potential searched about 250 arrangements of the outer waters on that form, and B3LYP-D4 relaxed the whole of the likeliest cluster in which the solute keeps its protons and ligands. Its vibrations are from one-sided differences of DFT's forces, less the potential's estimate of their anharmonic error. A solute X has the chemical potential of X(H₂O)₁₂, less that of (H₂O)₁₂ at a twelfth of the liquid's concentration. One minimum so stands for the liquid's many arrangements. Bound waters may come off as it relaxes, which leaves more than 12 outer ones, and those further ones are subtracted at water's own chemical potential. The solute's conformation isn't searched again among the waters, so it may keep an inner hydrogen bond that they would really open. A free ligand, or an ion with only water's ligands, usually has the mean of two or three independent searches. Any CCSD(T) value with outer waters is ωB97M-V's, plus what CCSD(T) changes in the reaction without them, in which each proton is for this counted as H₃O⁺ less H₂O. There is none if a species has another form among the waters.", "free_energies": "All methods share the terms for nuclear motion: a rigid rotor with B3LYP-D4's unscaled harmonic vibrations, from differences of its forces, with Grimme's free-rotor entropy for modes under about 100 cm⁻¹. Small imaginary wavenumbers, which waters' nearly free turns often give, count as real. The terms include the spin's multiplicity and the symmetry number, which for a complex and its clusters is that of its donors on the nearest ideal polyhedron, halved if it's chiral and its ligand isn't. A linear complex has the whole molecule's, if that is larger. Other forms, conformers and orbital degeneracy aren't counted. Solutes are at 1 mol/L, and water is the pure liquid.", "stand_ins": "So it searched again, with a closed-shell element standing in for the centre, for the forms and outer waters of [PtCl₃(OH)₃]²⁻, and for the forms and outer waters of [PtCl₃(OH)]²⁻. DFT relaxed both results with the real element, and the second was taken if it was clearly lower or a new form.", "energies": "Final energies are single points by PySCF, in the def2-TZVPD basis with density fitting, in SMD's continuum of water at 25 °C, with SMD18's radii for Br and I and at least 2 Å for each metal. Elements past Kr have def2's scalar-relativistic core potentials, and there is no other relativity, no spin–orbit coupling and no counterpoise correction. The second continuum is C-PCM, with 1.2 times the van der Waals radii (1.32 Å for H, and at least 2.4 Å for metals) and no surface tensions. The values in a vacuum are on the same structures. There most ions with two or more negative charges don't bind their last electrons, which only the basis holds in. CCSD(T) is a composite estimate of its basis limit in a vacuum, with ωB97M-V's solvation energy added: Hartree–Fock in quadruple zeta, MP2's correlation extrapolated from triple and quadruple zeta (both by PySCF), and Psi4's DLPNO-CCSD(T) less its local MP2 in triple zeta, with its normal cut-offs, but for a tight one on pairs and looser ones on triples. The bases are jun-cc-pV(n+d)Z for H, B to F and Al to Cl, cc-pwCVnZ for the d block, and aug-cc-pwCVnZ less its highest diffuse shell for the heavier p block, with core potentials from Cu on. The d block's outer cores and the heavier p block's d shells are correlated, and other cores are frozen. On 14 small reactions of ours, the local approximation was 0.014 eV (0.6% of their mean size) from canonical CCSD(T) on average, and at most 0.04 eV (3%), and bound every complex a little too weakly.", "water": "With outer waters, a water molecule's chemical potential is the step from (H₂O)₁₂ to (H₂O)₁₃, by the means of about 16 searches of each. Without them, it's that of one molecule in the continuum, at 55.34 mol/L.", "electrons": "The electron is at the standard hydrogen electrode, with H₂ gas at 1 bar calculated in the same method.", "properties": "Charges, spins and Wiberg's bond orders are of ωB97M-V's orbitals in SMD, in intrinsic atomic orbitals that are built on the free atoms' Hartree–Fock orbitals. The frontier levels are that calculation's too, where the lowest empty one is often a diffuse state, and the dipole is about the centre of mass.", "tests": "Of 464 species that were searched again with twice the starts, 13 came out over 14 kJ/mol lower with outer waters, which is 2.5 powers of ten in a constant, and 13 as much higher. The largest fall was 25 kJ/mol. Of 925 searches of outer waters on ions that had several, 1 ended over 25 kJ/mol above their middle one, or the lower of two. Such a stray is left out, but wouldn't be noticed in a complex with a ligand, which nearly always has only one. In 189 reactions with no outer waters, ωB97M-V/def2-QZVPPD was 2.9 kJ/mol from the main method on average (4.2% of their free energies' mean size). In 189 reactions with no outer waters, ωB97M-V by Psi4 was 0.9 kJ/mol from the main method on average (1.3% of their free energies' mean size).", "runs": "The runs below include those on rival forms, whose warnings needn't apply to the forms that are used."}, "results": [{"model": "with 12 outer waters", "equation": "[PtCl₃(OH)₃]²⁻ + 2 H⁺ + 2 e⁻ ⇌ [PtCl₃(OH)]²⁻ + 2 H₂O", "known_error": "Against 76 potentials that were measured, or follow from measured constants, ωB97M-V's values with 12 outer waters were 0.20 V off on average (34% of their mean size), with a mean error of +0.12. The other methods' average misses were: PBE0-D3(BJ) 0.19, r²SCAN-D4 0.31, CCSD(T) 0.08 (on 12). Between like-charged cases that differ only in the ion or the ligand, the 104 changes were off by 35% of their measured mean size, and 96% of the 83 of 0.2 V or more had the right sign. Within one oxidation state, the 46 changes were off by 14% of their measured mean size, and 100% of the 35 of 0.2 V or more had the right sign. The check of ωB97M-V, whose marks were 0.3 V, 50% and 85%, was passed. For the 2 with this case's charges, the mean error was −0.12. For the 6 with this ligand, the mean error was +0.02, with a standard deviation of 0.19. Too few have this ion to give an error for those.", "scatter": "Independent searches of one solute's outer waters scatter by about 6 kJ/mol, which here is a standard deviation of about 0.04 in the value.", "standard potential against the hydrogen electrode, in V": {"ωB97M-V": 1.08, "PBE0-D3(BJ)": 1.1, "r²SCAN-D4": 0.8, "CCSD(T)": 1.04}, "agreement": "The 4 methods agree in sign, and span 0.30, or 28% of ωB97M-V's value. They share the structures and the model of the water, whose errors aren't in that spread."}, {"model": "with no outer waters", "equation": "[PtCl₃(OH)₃]²⁻ + 2 H⁺ + 2 e⁻ ⇌ [PtCl₃(OH)]²⁻ + 2 H₂O", "known_error": "Against 76 potentials that were measured, or follow from measured constants, ωB97M-V's values with no outer waters were 0.47 V off on average (83% of their mean size), with a mean error of +0.43. The other methods' average misses were: PBE0-D3(BJ) 0.36, r²SCAN-D4 0.27, LC-ωPBE-D3(BJ) 0.44, CCSD(T) 0.29 (on 12). Between like-charged cases that differ only in the ion or the ligand, the 104 changes were off by 29% of their measured mean size, and 99% of the 83 of 0.2 V or more had the right sign. Within one oxidation state, the 46 changes were off by 18% of their measured mean size, and 100% of the 35 of 0.2 V or more had the right sign. The check of ωB97M-V, whose marks were 0.3 V, 50% and 85%, was missed. For the 2 with this case's charges, the mean error was −0.19. For the 6 with this ligand, the mean error was +0.51, with a standard deviation of 0.38. Too few have this ion to give an error for those.", "standard potential against the hydrogen electrode, in V": {"ωB97M-V": 1.16, "PBE0-D3(BJ)": 1.12, "r²SCAN-D4": 0.84, "LC-ωPBE-D3(BJ)": 1.15, "CCSD(T)": 1.12}, "agreement": "The 5 methods agree in sign, and span 0.32, or 28% of ωB97M-V's value. They share the structures and the model of the water, whose errors aren't in that spread.", "in_another_continuum": {"ωB97M-V in C-PCM": 1.18}}], "change_per_unit_of_pH_V": -0.059, "free_energy's_parts_kJ_per_mol, with H₂ as the reductant": {"ωB97M-V energy in a vacuum": -170.0, "ωB97M-V SMD solvation": -47.2, "B3LYP-D4 nuclear motion, with spin and symmetry": -7.5, "total with no outer waters": -224.7, "ωB97M-V change to the model with outer waters": 15.5, "total with 12 outer waters": -209.2}, "species": [{"species": "[PtCl₃(OH)₃]²⁻", "spin": "singlet", "spins_tried": ["singlet"], "coordination_number": 6, "shape": "octahedral", "opposite_each_other": ["Cl and OH", "Cl and OH", "Cl and OH"], "bonds_to_the_centre": [{"donor": "Cl", "B3LYP-D4_lengths_Å": [2.385, 2.385, 2.387], "ωB97M-V_bond_orders": [0.44, 0.45, 0.44]}, {"donor": "OH", "B3LYP-D4_lengths_Å": [2.013, 2.015, 2.017], "ωB97M-V_bond_orders": [0.48, 0.49, 0.48]}], "ωB97M-V_charges_e": {"Pt": 1.47, "Cl, on average": -0.6, "OH, on average": -0.56}, "most_positive_proton": {"on": "O", "ωB97M-V_charge_e": 0.373, "B3LYP-D4_bond_length_Å": 0.971}, "ωB97M-V_levels_eV": {"highest filled": -9.406, "lowest empty": 0.199}, "ωB97M-V_dipole_D": 3.44, "ωB97M-V_SMD_solvation_energy_kJ_per_mol": -782.0, "CCSD_T1_diagnostic": 0.0177, "B3LYP-D4_zero_point_energy_kJ_per_mol": 114.1, "symmetry_number": 3, "searched": {"relaxations by the learned potential": 704, "constitutions ranked by DFT": 14, "forms that DFT began to relax": 20}, "B3LYP-D4_harmonic_wavenumbers_cm⁻¹": "126 129 144 172 191 199 214 220 230 242 256 289 291 298 310 528 533 535 965 978 982 3744 3746 3758", "B3LYP-D4_atoms_Å": "Pt 0.000 0.000 0.000; Cl 2.037 0.725 1.008; Cl 1.150 -0.755 -1.951; Cl -0.398 2.127 -1.002; O -0.993 0.532 1.669; O -1.770 -0.637 -0.727; O 0.202 -1.827 0.827; H -2.052 0.059 -1.342; H -0.179 -1.698 1.711; H -1.921 0.390 1.421", "its_clusters_with_outer_waters": [{"hydrogen_bonds_given_to_the_outer_waters": 2, "hydrogen_bonds_taken_from_them": 7, "ωB97M-V_charge_on_them_e": -0.5, "B3LYP-D4_bonds_to_the_centre_Å": {"Cl": [2.357, 2.365, 2.374], "OH": [2.018, 2.024, 2.033]}, "ωB97M-V_chemical_potential_less_that_with_no_outer_waters_kJ_per_mol": -18.3}], "the_first_cluster's_B3LYP-D4_atoms_Å": "Pt 0.000 0.000 0.000; Cl 1.354 0.545 1.861; Cl 1.925 -0.313 -1.354; Cl -0.177 2.244 -0.699; O -1.654 0.306 1.116; O -1.189 -0.605 -1.522; O 0.048 -1.945 0.588; H -1.660 0.167 -1.898; H 0.811 -2.031 1.183; H -1.911 -0.556 1.492; O -2.337 -2.559 1.662; H -1.398 -2.438 1.360; H -2.833 -2.430 0.821; O -2.733 -5.278 1.564; H -2.554 -4.316 1.715; H -1.987 -5.741 1.975; O -1.803 2.331 2.943; H -1.655 1.584 2.311; H -2.643 2.731 2.632; O -0.326 -2.207 -3.464; H -0.617 -1.543 -2.774; H -1.145 -2.491 -3.896; O -3.838 1.321 -0.035; H -3.001 0.938 0.356; H -4.487 0.579 0.013; O -3.063 1.260 -2.662; H -3.669 0.647 -3.105; H -3.411 1.333 -1.738; O -3.267 -2.244 -0.969; H -2.991 -3.174 -1.148; H -2.482 -1.665 -1.167; O -5.453 -0.937 -0.037; H -5.630 -1.251 0.863; H -4.707 -1.500 -0.363; O 0.204 -3.867 -1.307; H 0.125 -3.161 -0.611; H 0.070 -3.372 -2.149; O -4.230 3.315 1.787; H -5.004 3.102 2.329; H -4.185 2.593 1.109; O -2.376 -4.871 -1.198; H -2.511 -5.123 -0.257; H -1.427 -4.603 -1.241; O 2.963 -3.412 -0.992; H 2.825 -2.446 -1.009; H 2.050 -3.750 -1.128"}, {"species": "[PtCl₃(OH)]²⁻", "spin": "singlet", "spins_tried": ["singlet"], "coordination_number": 4, "shape": "square planar", "opposite_each_other": ["Cl and Cl", "Cl and OH"], "bonds_to_the_centre": [{"donor": "Cl", "B3LYP-D4_lengths_Å": [2.356, 2.36, 2.373], "ωB97M-V_bond_orders": [0.44, 0.45, 0.43]}, {"donor": "OH", "B3LYP-D4_lengths_Å": [2.036], "ωB97M-V_bond_orders": [0.45]}], "ωB97M-V_charges_e": {"Pt": 0.6, "Cl, on average": -0.65, "OH": -0.66}, "most_positive_proton": {"on": "O", "ωB97M-V_charge_e": 0.36, "B3LYP-D4_bond_length_Å": 0.97}, "ωB97M-V_levels_eV": {"highest filled": -8.06, "lowest empty": 0.866}, "ωB97M-V_dipole_D": 1.88, "ωB97M-V_SMD_solvation_energy_kJ_per_mol": -767.6, "CCSD_T1_diagnostic": 0.0173, "B3LYP-D4_zero_point_energy_kJ_per_mol": 42.5, "symmetry_number": 2, "searched": {"relaxations by the learned potential": 352, "constitutions ranked by DFT": 4, "forms that DFT began to relax": 7}, "B3LYP-D4_harmonic_wavenumbers_cm⁻¹": "97 142 148 159 222 283 287 290 295 500 925 3757", "B3LYP-D4_atoms_Å": "Pt 0.000 0.000 0.000; Cl -0.631 2.162 -0.749; Cl 1.455 -0.318 -1.826; Cl -1.420 0.184 1.876; O 0.539 -1.854 0.646; H 1.170 -2.169 -0.019", "its_clusters_with_outer_waters": [{"hydrogen_bonds_given_to_the_outer_waters": 0, "hydrogen_bonds_taken_from_them": 6, "ωB97M-V_charge_on_them_e": -0.43, "B3LYP-D4_bonds_to_the_centre_Å": {"Cl": [2.345, 2.358, 2.363], "OH": [2.041]}, "ωB97M-V_chemical_potential_less_that_with_no_outer_waters_kJ_per_mol": -20.9}], "the_first_cluster's_B3LYP-D4_atoms_Å": "Pt 0.000 0.000 0.000; Cl 0.878 1.967 -0.958; Cl -1.575 -0.230 -1.722; Cl 1.520 0.199 1.798; O -0.761 -1.720 0.794; H -1.316 -2.096 0.092; O -4.744 -0.233 1.554; H -5.351 0.187 2.182; H -4.283 0.520 1.098; O 1.985 -2.311 3.812; H 1.277 -2.124 4.476; H 1.952 -1.537 3.216; O 0.676 -3.752 1.802; H 0.171 -2.991 1.399; H 1.181 -3.335 2.537; O -1.033 -5.316 3.193; H -0.419 -4.771 2.627; H -1.671 -5.703 2.574; O -0.881 0.514 3.936; H -1.532 -0.116 3.527; H -0.106 0.460 3.340; O -2.137 -3.232 4.659; H -1.780 -4.008 4.165; H -2.367 -2.579 3.954; O 0.396 3.890 1.509; H 0.597 3.317 0.735; H 0.226 4.765 1.129; O -2.490 -1.299 2.753; H -3.324 -0.952 2.357; H -1.862 -1.461 1.985; O -1.927 2.721 2.472; H -1.110 3.168 2.147; H -1.596 1.990 3.038; O -3.311 1.730 0.332; H -2.704 1.221 -0.237; H -2.752 2.074 1.076; O -0.079 -1.668 5.555; H -0.806 -2.294 5.297; H -0.330 -0.824 5.116; O 0.275 -1.418 8.270; H 1.153 -1.787 8.445; H 0.154 -1.513 7.294"}], "run_times": ["a search by a learned potential (OrbMol-v2, with a cheap continuum), with single points by B3LYP-D4 in C-PCM water in PySCF, 2 runs (3 to 13 atoms): 18 to 67 s each on 8 vCPUs (AMD EPYC, Intel Xeon).", "relaxation of the likeliest forms by B3LYP-D4 in C-PCM water, in PySCF, 4 runs (9 to 13 atoms): 88 to 823 s each on 8 vCPUs (AMD EPYC).", "a search by a learned potential (OrbMol-v2, with a cheap continuum), with single points and forces by B3LYP-D4 in C-PCM water in PySCF, 2 runs (9 to 13 atoms): 83 to 138 s each on 8 vCPUs (AMD EPYC).", "a search by a learned potential (OrbMol-v2, with a cheap continuum and a closed-shell stand-in for the centre), with single points and forces by B3LYP-D4 in C-PCM water in PySCF, 3 runs (6 to 13 atoms): 54 to 275 s each on 8 vCPUs (AMD EPYC).", "relaxation of the likeliest forms by B3LYP-D4 in C-PCM water, in PySCF, 2 runs (3 to 6 atoms): 17 to 169 s each on 4 vCPUs (AMD EPYC).", "vibrations by B3LYP-D4 in C-PCM water, in PySCF, 3 runs (2 to 6 atoms): 5 to 142 s each on 4 vCPUs (AMD EPYC).", "def2-TZVPD single points in PySCF, in four functionals in SMD water, and in ωB97M-V also in C-PCM and a vacuum, 7 runs (2 to 10 atoms): 5 to 321 s each on 4 vCPUs (AMD EPYC).", "vibrations by B3LYP-D4 in C-PCM water, in PySCF (10 atoms): 155 s on 16 vCPUs (AMD EPYC).", "a search of outer waters by a learned potential (OrbMol-v2, with a cheap continuum), 2 runs (42 to 46 atoms): 531 to 970 s each on 32 vCPUs (AMD EPYC).", "relaxation with outer waters by B3LYP-D4 in C-PCM water, in PySCF, 4 runs (42 to 46 atoms): 668 to 843 s each on 16 vCPUs (AMD EPYC).", "a search of outer waters by a learned potential (OrbMol-v2, with a cheap continuum), with a closed-shell stand-in for the centre, 2 runs (42 to 46 atoms): 669 to 838 s each on 32 vCPUs (AMD EPYC).", "vibrations with outer waters by B3LYP-D4 in C-PCM water, in PySCF, 3 runs (42 to 46 atoms): 1,419 to 6,491 s each on 32 vCPUs (AMD EPYC, Intel Xeon).", "def2-TZVPD single points in PySCF, in three functionals in SMD water, 2 runs (42 to 46 atoms): 1,018 to 1,537 s each on 16 vCPUs (AMD EPYC).", "relaxation by B3LYP-D4 in C-PCM water, in PySCF (2 atoms): 17 s on 4 vCPUs (AMD EPYC)."]}